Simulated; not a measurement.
{"subject": "Diffusion of one Zn adatom at a B step (with a triangular microfacet) of Os(0001)", "series": ["Adatoms at a B step (with a triangular microfacet) of Os(0001), in which the adatom changes", "Zn adatoms at a B step (with a triangular microfacet) of metals' close-packed faces, in which the substrate's metal changes"], "substrate": "The cell has Os₁₀₈ and one adatom, in 8.19 × 19.40 Å at 90°, and is 24.8 Å high. It was cut from the hcp crystal (a = 2.731 Å in r²SCAN+rVV10, and r²SCAN+rVV10's c/a of 1.578), with close-packed rows along x, and its lowest 54 atoms are held. The slab is the vicinal (1 0 -1 8) face, whose straight steps have no kinks and lie only four or five rows apart. The clean slab was relaxed in each semilocal method, also from one random shake, which found nothing lower by over 0.02 eV. No other reconstruction was tried, whatever the real face does.", "method": {"r²SCAN+rVV10": "Plane-wave PAW in the DFT code, with a cutoff of 570 eV (the middle of a smooth one), 4 × 2 k-points shifted off Γ, Gaussian smearing of 0.15 eV extrapolated to zero, and a dipole correction. Sites and saddles were run without spin, unless a test of each found a lower magnetic state. Each site and saddle is converged to 0.03 eV/Å on DFT's own forces, and each saddle's DFT curvature along its path is negative or nearly zero, unless a doubt says otherwise. Forces had an SCF tolerance of 1e-6 eV an atom, which is looser than the default. Each energy had the default, and the program's search for lower electronic states.", "PBEsol": "Converged in the same way at its own lattice constant (-0.1%), with a cutoff of 420 eV. Its points began at r²SCAN+rVV10's, and it had no search of its own for other sites or paths.", "RPBE": "Converged in the same way at its own lattice constant (+1.2%), with a cutoff of 420 eV. Its points began at r²SCAN+rVV10's, and it had no search of its own for other sites or paths.", "search": "The learned potential PET-MAD-S v1.6.0, corrected to this case's 33 r²SCAN+rVV10 points, proposed the structures. From 19 unlike places it found 8 sites and traced 7 paths between sites, and 3 exchanges with one surface atom, of which DFT followed the lowest if it came within about 0.6 eV of the hops. Every energy here is DFT's, but which sites a saddle joins, and the stability of each point in other directions, rest on that corrected potential. An exchange that DFT didn't follow can still end far below the adatom's lowest site.", "left_out": "The energies have no zero-point or thermal part, and no spin–orbit coupling. The cell is neutral, and the surface has no defects but those named."}, "known_errors": ["Against 5 measured barriers along steps, r²SCAN+rVV10's median error is 35% (0.27 eV), and against 10 measured Ehrlich–Schwoebel barriers it is 0.15 eV (120% of their mean size), with 0.68 eV the worst. PBEsol's are 39% and 136%, and RPBE's 30% and 98%. Always guessing the median measured value would err by 18% and 0.05 eV (44%), so both miss our marks. It was noticed afterwards that one measured descent probably counts from a trap at the step's brink. Counted so, r²SCAN+rVV10's median error falls to 0.10 eV (85%), which still misses. Real steps have kinks, at which descent can be easier. On flat faces, mostly of metals, r²SCAN+rVV10's barriers have a median error of 26% against 87 measurements, which misses our mark of 20%.", "Against 26 measured adsorption energies of metal atoms, nearly all on metals, r²SCAN+rVV10's median error is 26% (0.53 eV; always guessing the measured median gives 15%), and it binds too strongly in 21. That misses our mark of 10%.", "A harder search from other starts, begun on another potential, was made for 7 random cases of this sort (1 slower one had not ended, and may do worse). It changed none of 27 barriers by over 0.03 eV, and 1 more had a value in only one of the searches. Rearranged structures are only met by chance, and it met one over 0.1 eV below the usual search's lowest in none of those cases.", "In 4 random cases at steps, one more layer with a finer k-mesh and more vacuum changed barriers by a mean of 0.02 eV (4% of their mean size) and at most 0.05 eV, and adsorption energies by a mean of 0.01 eV (1% or less of their mean size) and at most 0.01 eV. It changed one case's Ehrlich–Schwoebel barriers by more, from +0.09 to -0.06 eV by a hop, and from -0.07 to -0.16 by exchange. Wider terraces weren't tried. "], "meanings": "An adsorption energy is from the clean slab and the free atom, and is negative where the atom binds. The terrace's hop runs along the step, between the first and second rows behind the edge's own. A barrier for descending counts from the lowest site at the brink, or from the terrace's if the brink has none. An Ehrlich–Schwoebel barrier is the descent's saddle less that of the terrace's hop. In an exchange the adatom takes the place of an atom of the edge, and pushes it out to the step's foot. Exchange on the terrace and along the foot isn't covered, though on some (100) faces it is the terrace's easier move.", "energies_eV": {"barrier for hopping on the terrace": {"r²SCAN+rVV10": 0.134, "PBEsol": 0.129, "RPBE": 0.097}, "barrier for hopping along the step's foot": {"r²SCAN+rVV10": 0.303, "PBEsol": 0.326, "RPBE": 0.236}, "barrier for descending by a hop": {"r²SCAN+rVV10": 0.291, "PBEsol": 0.282, "RPBE": 0.166}, "Ehrlich–Schwoebel barrier, by a hop": {"r²SCAN+rVV10": 0.26, "PBEsol": 0.223, "RPBE": 0.127}, "energy at the step's foot, from the terrace": {"r²SCAN+rVV10": -0.523, "PBEsol": -0.551, "RPBE": -0.38}, "adsorption energy at the step's foot": {"r²SCAN+rVV10": -2.523, "PBEsol": -2.437, "RPBE": -1.523}}, "agreement_between_methods": ["The barrier for hopping along the step's foot spans 0.090 eV among these 3 methods, or 31% of their mean size.", "The adsorption energy at the step's foot spans 1.000 eV among these 3 methods, or 46% of their mean size.", "They agree on the sign of each energy that more than one of them gives."], "rates_per_second": {"about": "At 25, 100, 250 and 400 °C, for crossing one copy of that saddle from the site that its barrier counts from, by transition-state theory with no tunnelling or recrossing. Every method takes r²SCAN+rVV10's prefactors, which treat the adatom alone, on a held slab, as a quantum harmonic oscillator. The prefactors haven't been checked against measurements, and an error of 0.1 eV in a barrier changes a rate 49-fold at 25 °C and 5.6-fold at 400 °C.", "hopping on the terrace": {"prefactor": "2.0e12, 2.0e12, 2.0e12, 2.0e12 (from vibrations of 2.6, 2.6 and 5.7 THz at the site, and 3.4 and 5.7 THz across the saddle)", "note": "The barrier is under 3 kT from 250 °C in r²SCAN+rVV10, PBEsol and RPBE. The motion is then no longer by separate hops, and the rate is only a scale.", "r²SCAN+rVV10": "1.1e10, 3.0e10, 1.0e11, 2.0e11", "PBEsol": "1.3e10, 3.6e10, 1.1e11, 2.1e11", "RPBE": "4.5e10, 9.6e10, 2.3e11, 3.7e11", "fastest_over_slowest": "4.2, 3.2, 2.3, 1.9"}, "hopping along the step's foot": {"prefactor": "1.8e12, 1.8e12, 1.8e12, 1.8e12 (from vibrations of 2.2, 4.0 and 5.4 THz at the site, and 4.6 and 5.6 THz across the saddle)", "r²SCAN+rVV10": "1.4e7, 1.5e8, 2.2e9, 9.9e9", "PBEsol": "5.7e6, 7.3e7, 1.3e9, 6.7e9", "RPBE": "1.9e8, 1.2e9, 9.8e9, 3.2e10", "fastest_over_slowest": "33, 16, 7.4, 4.7"}, "descending by a hop": {"prefactor": "2.5e12, 2.5e12, 2.5e12, 2.5e12 (from vibrations of 2.4, 2.4 and 5.7 THz at the site, and 2.7 and 5.0 THz across the saddle)", "note": "The barrier is under 3 kT from 400 °C in RPBE. The motion is then no longer by separate hops, and the rate is only a scale.", "r²SCAN+rVV10": "3.0e7, 3.0e8, 3.9e9, 1.7e10", "PBEsol": "4.3e7, 3.9e8, 4.8e9, 1.9e10", "RPBE": "4.0e9, 1.4e10, 6.3e10, 1.4e11", "fastest_over_slowest": "1.3e2, 49, 16, 8.6"}}, "sites_and_saddles_in_r²SCAN+rVV10": {"terrace site": {"nearest_neighbours_A": "2 Os at 2.55, 1 Os at 2.58", "distance_beyond_the_edge's_row_A": -3.82, "height_over_the_edge's_row_A": 2.01, "most_displaced_atom_of_the_slab": "Os, by 0.05 Å", "adatom's_Bader_charge_e": 0.31, "adatom's_Hirshfeld_moment_muB": 0.0, "change_in_the_work_function_eV": -0.3, "atoms_around_the_adatom_A": "Zn 0.00 0.00 0.00; Os -1.41 -0.36 -2.10; Os 1.41 -0.36 -2.10; Os 0.00 2.04 -1.57; Os 0.00 -2.62 -2.63; Os -2.74 2.00 -1.59; Os 2.74 2.00 -1.59; Os 0.00 0.92 -3.96"}, "saddle on the terrace": {"energy_over_the_terrace_site_eV": 0.134, "nearest_neighbours_A": "1 Os at 2.48, 1 Os at 2.51", "distance_beyond_the_edge's_row_A": -3.39, "height_over_the_edge's_row_A": 2.07, "most_displaced_atom_of_the_slab": "Os, by 0.06 Å", "adatom's_Bader_charge_e": 0.31, "adatom's_Hirshfeld_moment_muB": 0.0, "change_in_the_work_function_eV": -0.34, "adatom's_rough_share_of_the_motion_along_the_path": 0.99, "atoms_around_the_adatom_A": "Zn 0.00 0.00 0.00; Os 0.65 -0.78 -2.26; Os -0.78 1.65 -1.73; Os 1.99 1.60 -1.73; Os -2.12 -0.74 -2.25; Os 0.62 3.79 -1.27; Os 3.36 -0.73 -2.26; Os -0.75 -3.02 -2.78"}, "site at the brink": {"energy_over_the_terrace_site_eV": 0.103, "nearest_neighbours_A": "1 Os at 2.54, 2 Os at 2.59", "distance_beyond_the_edge's_row_A": -1.44, "height_over_the_edge's_row_A": 2.03, "most_displaced_atom_of_the_slab": "Os, by 0.06 Å", "adatom's_Bader_charge_e": 0.28, "adatom's_Hirshfeld_moment_muB": 0.0, "change_in_the_work_function_eV": -0.32, "atoms_around_the_adatom_A": "Zn 0.00 0.00 0.00; Os 0.00 1.92 -1.67; Os -1.40 -0.35 -2.15; Os 1.40 -0.35 -2.15; Os -2.74 1.87 -1.66; Os 2.74 1.87 -1.66; Os 0.00 -2.65 -2.66; Os 0.00 0.90 -3.99"}, "saddle of the descent by a hop": {"energy_over_the_terrace_site_eV": 0.394, "nearest_neighbours_A": "2 Os at 2.54", "distance_beyond_the_edge's_row_A": 1.25, "height_over_the_edge's_row_A": 1.76, "most_displaced_atom_of_the_slab": "Os, by 0.05 Å", "adatom's_Bader_charge_e": 0.22, "adatom's_Hirshfeld_moment_muB": 0.0, "change_in_the_work_function_eV": -0.23, "adatom's_rough_share_of_the_motion_along_the_path": 1.0, "atoms_around_the_adatom_A": "Zn 0.00 0.00 0.00; Os -1.40 -0.81 -1.96; Os 1.40 -0.81 -1.96; Os 0.00 0.58 -3.73; Os 0.00 -2.98 -2.48; Os -1.37 2.86 -3.34; Os 1.37 2.86 -3.34; Os -4.10 -0.82 -1.99; Os -2.73 0.59 -3.72"}, "site at the step's foot": {"energy_over_the_terrace_site_eV": -0.523, "nearest_neighbours_A": "1 Os at 2.56, 2 Os at 2.69, 2 Os at 2.73", "distance_beyond_the_edge's_row_A": 2.38, "height_over_the_edge's_row_A": 0.02, "most_displaced_atom_of_the_slab": "Os, by 0.11 Å", "adatom's_Bader_charge_e": 0.29, "adatom's_Hirshfeld_moment_muB": 0.0, "change_in_the_work_function_eV": -0.04, "atoms_around_the_adatom_A": "Zn 0.00 0.00 0.00; Os 0.00 -0.94 -2.38; Os -1.38 1.38 -1.86; Os 1.38 1.38 -1.86; Os 1.38 -2.30 -0.52; Os -1.38 -2.30 -0.52; Os -2.73 -0.91 -2.29; Os 2.73 -0.91 -2.29; Os 0.00 3.71 -1.37"}, "saddle along the step's foot": {"energy_over_the_terrace_site_eV": -0.22, "nearest_neighbours_A": "1 Os at 2.48, 1 Os at 2.49, 2 Os at 2.94", "distance_beyond_the_edge's_row_A": 2.42, "height_over_the_edge's_row_A": 0.16, "most_displaced_atom_of_the_slab": "Os, by 0.09 Å", "adatom's_Bader_charge_e": 0.34, "adatom's_Hirshfeld_moment_muB": 0.0, "change_in_the_work_function_eV": -0.07, "adatom's_rough_share_of_the_motion_along_the_path": 0.99, "atoms_around_the_adatom_A": "Zn 0.00 0.00 0.00; Os 0.00 1.41 -2.03; Os 0.00 -2.40 -0.64; Os 1.37 -0.93 -2.43; Os -1.37 -0.93 -2.43; Os 2.72 -2.35 -0.68; Os -2.73 -2.35 -0.68; Os 2.74 1.36 -2.03; Os -2.74 1.36 -2.03"}}, "clean_surface": {"work_function_eV": {"r²SCAN+rVV10": 5.12, "PBEsol": 5.12, "RPBE": 4.86}}, "free_atom": {"moment_muB": {"r²SCAN+rVV10": 0.0, "PBEsol": 0.0, "RPBE": 0.0}}, "run_times": ["r²SCAN+rVV10 relaxation of a bulk metal in the DFT code (2 atoms): 18 s on 8 vCPUs (AMD EPYC).", "r²SCAN+rVV10 relaxation of a clean slab (108 atoms): 79 s on one H100.", "search for sites and paths on the learned potential PET-MAD-S v1.6.0 (109 atoms): 264 s on 8 vCPUs (Intel Xeon).", "r²SCAN+rVV10 single points that steer the search in the DFT code, 4 runs (109 atoms): 22 to 31 s each on one H100.", "search for sites and paths on the learned potential PET-MAD-S v1.6.0, corrected to the DFT points so far, 4 runs (109 atoms): 229 to 697 s each on 8 vCPUs (AMD EPYC, Intel Xeon).", "r²SCAN+rVV10 points that settle a minimum, and its search for lower states, in the DFT code, 4 runs (109 atoms): 93 to 124 s each on one H100.", "r²SCAN+rVV10 points that settle a saddle, and its search for lower states, in the DFT code, 3 runs (109 atoms): 100 to 124 s each on one H100.", "r²SCAN+rVV10 single point of a clean slab, with the search for lower states, in the DFT code (108 atoms): 69 s on one H100.", "r²SCAN+rVV10 states of a free atom in the DFT code (1 atoms): 24 s on 8 vCPUs (AMD EPYC).", "r²SCAN+rVV10 single points for the adatom's vibrations in the DFT code, 6 runs (109 atoms): 36 to 47 s each on one H100.", "PBEsol relaxation of a bulk metal in the DFT code (2 atoms): 9 s on 8 vCPUs (AMD EPYC).", "PBEsol relaxation of a clean slab, 2 runs (108 atoms): 11 to 28 s each on one H100.", "PBEsol single point of a clean slab, with the search for lower states, in the DFT code (108 atoms): 27 s on one H100.", "PBEsol states of a free atom in the DFT code (1 atoms): 11 s on 8 vCPUs (AMD EPYC).", "PBEsol points that settle a minimum, and its search for lower states, in the DFT code, 3 runs (109 atoms): 36 to 45 s each on one H100.", "PBEsol points that settle a saddle, and its search for lower states, in the DFT code, 3 runs (109 atoms): 36 to 62 s each on one H100.", "RPBE relaxation of a bulk metal in the DFT code (2 atoms): 9 s on 8 vCPUs (AMD EPYC).", "RPBE relaxation of a clean slab, 2 runs (108 atoms): 10 to 28 s each on one H100.", "RPBE single point of a clean slab, with the search for lower states, in the DFT code (108 atoms): 32 s on one H100.", "RPBE states of a free atom in the DFT code (1 atoms): 7 s on 8 vCPUs (AMD EPYC).", "RPBE points that settle a minimum, and its search for lower states, in the DFT code, 3 runs (109 atoms): 40 to 44 s each on one H100.", "RPBE points that settle a saddle, and its search for lower states, in the DFT code, 3 runs (109 atoms): 48 to 61 s each on one H100."]}